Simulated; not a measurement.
{"formula": "Fe2BiO", "space_group": "I4_1/amd", "property": "relaxed structure and formation energy", "method": {"name": "r²SCAN", "program": "dft", "known_error": "On magnetic metals in our tests, it missed measured formation enthalpies by 0.08 eV per atom and volumes by 2% on average. Its competing phases and elements may have used one too. Put on one zero, their energies agreed within 0.13 meV per atom in nine of ten, but about one magnetic run in fifty ended in another state."}, "notes": ["A learned potential took the relaxation's first steps, and DFT finished it. No distortion of lower symmetry was looked for, except any that an order of spins or orbitals brings, so the crystal may be unstable against one.", "The values with spin–orbit coupling rest on a further run, with no atom moved and the spins started along c. All the others leave it out.", "The hull is built from a list of measured and predicted phases of these elements, in the same method. Most of those were relaxed by a learned potential and then loosely by DFT, which in a few left the potential's cell as it was.", "In our tests the cohesive energies of 22 transition metals missed by 0.4 eV per atom on average, and a compound carries its elements' errors in proportion.", "Without spin–orbit coupling, which lowers free atoms of Tl, Pb, Bi and Po, the cohesive energy is too high.", "The states at the Fermi level are averaged over about 0.1 eV.", "Our list of phases has no other structure of this formula, so none was compared.", "r²SCAN can give a metal moments that are too large, or that the real one lacks, and can choose the wrong order."], "values": {"formation_energy_eV_per_atom": -0.314, "energy_above_hull_meV_per_atom": 403, "cohesive_energy_eV_per_atom": 3.93, "band_gap_eV": 0.0, "states_at_fermi_level_per_eV_per_atom": 0.45, "unenhanced_sommerfeld_coefficient_mJ_per_K2_per_mol_of_atoms": 1.07, "density_g_per_cm3": 7.88, "volume_Å3_per_atom": 17.73, "magnetic_order": "antiferromagnetic", "kind_of_order_is_decided_in_this_method": true, "net_moment_μB_per_formula_unit": 0.0, "formation_energy_with_spin_orbit_eV_per_atom": -0.305, "band_gap_with_spin_orbit_eV": 0.0, "states_at_fermi_level_with_spin_orbit_per_eV_per_atom": 0.46, "dimensions_of_bonding": 3, "is_polar": false, "nearest_neighbours_Å": {"Fe–O": 1.9, "Fe–Bi": 3.12}, "neighbours": {"Fe": "2 O at 1.90 Å (180° apart), 2 Fe at 2.48 Å and 4 Bi at 3.12 Å", "Bi": "8 Fe at 3.12 Å", "O": "4 Fe at 1.90 Å"}, "shortest_distances_of_other_pairs_Å": {"Bi–Bi": 3.81}, "lowest_mixture_of_other_formulas": [{"formula": "Fe3O4", "space_group": "Fd-3m", "share_of_atoms": 0.438, "formation_energy_eV_per_atom": -1.639, "structure_is_from": "the Materials Project"}, {"formula": "Fe", "share_of_atoms": 0.312}, {"formula": "Bi", "share_of_atoms": 0.25}], "energy_above_that_mixture_meV_per_atom": 403}, "structure": {"origin_choice": 2, "cell": {"a": 4.951, "c": 11.571}, "sites": [["Fe", "8c", 0, 0, 0], ["Bi", "4b", 0, 0.25, 0.375], ["O", "4a", 0, 0.75, 0.125]], "relaxed_in": "r²SCAN", "before_relaxation": {"source": "a calculated one from the Alexandria database", "space_group": "I4_1/amd", "origin_choice": 2, "cell": {"a": 5.325, "c": 11.535}, "sites": [["Fe", "8c", 0, 0, 0], ["Bi", "4b", 0, 0.25, 0.375], ["O", "4a", 0, 0.75, 0.125]]}}, "notes_on_the_results": {"notes": ["The formation energy is relative to ferromagnetic bcc Fe, rhombohedral Bi and O₂ molecules."]}, "run_times": {"relaxation_and_ground_state": ["The learned potential PET-OMat, first guess at the structure, which DFT may not use (8 atoms): 8 s on 4 vCPUs (Intel Xeon).", "r²SCAN single point, 16 runs: from 4 s (8 atoms, 243 k-points, light settings) to 2.3 min (16 atoms, 300 k-points, spin-polarised) on 4 vCPUs, summing to 8.4 min.", "r²SCAN single point (16 atoms, 128 k-points, spin-polarised, light settings): 17 s on 16 vCPUs (AMD EPYC).", "r²SCAN relaxation, 4 runs (spin-polarised): from 25 s (8 atoms, 245 k-points, 6 steps) to 6.6 min (16 atoms, 128 k-points, 8 steps) on 4 vCPUs, summing to 8.7 min.", "r²SCAN relaxation (8 atoms, 600 k-points, spin-polarised, 4 steps): 40 s on 16 vCPUs (Intel Xeon).", "r²SCAN single point (16 atoms, 128 k-points, spin-polarised, light settings): 17 s on 16 vCPUs (AMD EPYC).", "r²SCAN single point, 2 runs (spin-polarised, light settings): 1.8 min (16 atoms, 128 k-points) and 1.9 min (8 atoms, 243 k-points) on 4 vCPUs (Intel Xeon).", "r²SCAN single point with band energies (8 atoms, 600 k-points, bands at 258 k-points, spin-polarised): 77 s on 4 vCPUs (Intel Xeon 6975P-C).", "r²SCAN single point with density of states (8 atoms, 147 k-points, 1,176-point k-mesh for the density of states, spin-polarised): 25 s on 4 vCPUs (AMD EPYC 9R45).", "r²SCAN+SOC single point with density of states (8 atoms, 147 k-points, 1,176-point k-mesh for the density of states): 28 s on one H100 GPU.", "Together these used 1.8 vCPU-hours and 28 s of an H100."]}}